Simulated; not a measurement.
{"formula": "ZnInGaTe3S", "space_group": "P1", "property": "Pockels effect", "method": {"name": "r²SCAN perturbation theory for χ⁽²⁾, the Raman tensors and the Born charges, and r²SCAN+rVV10 finite displacements for the vibrations at Γ, in a clamped cell at 0 K and at low optical frequency", "program": "The DFT code, with our own scripts for combining those by Veithen, Gonze and Ghosez's formula", "known_error": "In our tests on three crystals whose gaps in r²SCAN are under 1.5 eV, CdSe's r was 0.9 times the measured one, GaAs's 1.4 times, and CuCl's had the wrong sign."}, "notes": ["r is in Voigt's notation, with x along a and y in the plane of a and b. Symmetry gives the entries that aren't listed, and all change sign in the inverted crystal.", "Each largest value is over all polarisations of the light and directions of the field. The field's sense, which isn't given, is the one that makes r positive, and its parts' signs follow that.", "A field E changes the refractive index n by −n³rE/2.", "The electrons' and the ions' parts are given for the six largest entries only.", "The values leave out spin–orbit coupling.", "The remaining notes are on the crystal's structure and ground state.", "The gap in r²SCAN+rVV10 is typically 20 to 30% too narrow, by our tests.", "With spin–orbit coupling a gap in r²SCAN+rVV10 is usually too narrow, so it needn't be nearer the real one than the gap without."], "structure": {"cell": {"a": 5.995, "b": 6.001, "c": 7.109, "alpha": 113.42, "beta": 114.85, "gamma": 91.76}, "sites": [["Zn", "1a", 0, 0, 0], ["In", "1a", 0.4643, 0.4659, 0.9935], ["Ga", "1a", 0.6971, 0.2379, 0.473], ["Te", "1a", 0.0894, 0.6189, 0.7099], ["Te", "1a", 0.581, 0.062, 0.7119], ["Te", "1a", 0.8795, 0.8778, 0.2706], ["S", "1a", 0.3517, 0.3422, 0.2478]], "relaxed_in": "r²SCAN+rVV10", "starting_structure": "a calculated one from the Open Quantum Materials Database"}, "values": {"largest_r_pm_per_V": 6.52, "largest_n3r_pm_per_V": 158, "largest_n3r_over_the_permittivity_along_the_field_pm_per_V": 13.8, "of_the_largest_r": {"light_polarised": "at θ = 53° from z and φ = −51° from x", "field": "at θ = 67° from z and φ = −47° from x", "electrons_part_pm_per_V": 5.17, "ions_part_pm_per_V": 1.35, "clamped_permittivity_along_the_field": 11.4, "vibrations_that_give_most": [{"frequency_cm-1": 66, "part_pm_per_V": 1.27, "kinetic_energy": "59% on Te, 17% on In and 15% on Ga"}, {"frequency_cm-1": 172, "part_pm_per_V": -0.84, "kinetic_energy": "50% on Te and 42% on In"}]}, "r_pm_per_V": {"r52": -4.93, "r41": -4.93, "r63": -4.56, "r22": -1.04, "r53": -0.9, "r21": 0.85, "r32": -0.75, "r62": 0.68, "r43": -0.63, "r11": -0.4, "r51": 0.36, "r31": -0.35, "r42": 0.31, "r33": -0.3, "r23": -0.22, "r12": -0.19, "r61": -0.19, "r13": -0.12}, "electrons_parts_pm_per_V": {"r52": -4.18, "r41": -4.14, "r63": -4.21, "r22": -0.56, "r53": -0.31, "r21": 0.66}, "ions_parts_pm_per_V": {"r52": -0.75, "r41": -0.79, "r63": -0.35, "r22": -0.47, "r53": -0.59, "r21": 0.19}, "refractive_indices_for_light_polarised": {"at θ = 46° from z and φ = 136° from x": 2.781, "at θ = 81° from z and φ = 37° from x": 2.823, "at θ = 46° from z and φ = −62° from x": 2.898}}, "ground_state": {"method": "r²SCAN+rVV10", "program": "dft", "energy_above_hull_meV_per_atom": 39, "magnetic_order": "none"}, "notes_on_the_results": {"notes": ["The electrons' response keeps r²SCAN's own gap, which is about 1.5 eV on its k-mesh, though a mesh can miss the band edges. The cell is clamped, as above its acoustic resonances, so the part that a piezoelectric strain adds is left out.", "The product n³r is largest for about the same light and field as r.", "The ratio of n³r to the clamped permittivity along the field is largest for about the same light and field as r."]}, "run_times": {"this_property": ["r²SCAN DFPT Raman tensors and χ⁽²⁾ with their ground state (7 atoms, 4×4×4 k-mesh, 448-point k-mesh for the density and further k-points of its own for the field's response): 18 min on 16 vCPUs (Intel Xeon).", "r²SCAN+rVV10 finite-difference Γ-point phonons with their ground state (7 atoms, 96 k-points): 2.3 min on 16 vCPUs (AMD EPYC).", "r²SCAN DFPT permittivity and Born charges with their ground state (7 atoms, 96 k-points, 294-point k-mesh for the density and further k-points of its own for the field's response): 78 s on 16 vCPUs (AMD EPYC).", "Together these used 5.8 vCPU-hours."]}}